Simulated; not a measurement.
{"formula": "C3HAg2N3O3", "space_group": "C2/c", "property": "spin–orbit splittings at the band edges", "method": {"name": "r²SCAN with spin–orbit coupling", "program": "dft", "known_error": "In our tests on 11 semiconductors with no atom heavier than tellurium, r²SCAN's split-off energies were typically 5% under the measured ones (in Carrier and Wei, arXiv:cond-mat/0403409), while its gaps are usually too narrow, and its spin splittings have had only one test against measurement (Sakano et al., arXiv:1205.3005)."}, "notes": ["The bands, and so the gap, were made self-consistent with spin–orbit coupling, with no atom moved.", "The crystal has an inversion, which with time reversal keeps every level twofold, so no band's spins are split.", "Coordinates of k are in the reciprocal axes of the conventional cell.", "The remaining notes are on the crystal's structure and ground state.", "r²SCAN+rVV10 puts Cu's and Ag's filled d levels too high, so such a compound's gap is typically 0.6 to 1.1 eV too narrow, and can close."], "values": {"r²SCAN_gap_without_the_coupling_eV": 2.74, "r²SCAN_gap_with_the_coupling_eV": 2.71, "valence_top_at": "zone-boundary point k = (0.5, 0.5, 0)", "conduction_bottom_at": "near k = (0, 0.33, 0)", "valence_spin_splitting_meV": 0, "valence_spin_splitting_coefficient_α_eV_Å": 0, "conduction_spin_splitting_meV": 0, "conduction_spin_splitting_coefficient_α_eV_Å": 0}, "structure": {"cell": {"a": 12.666, "b": 12.972, "c": 6.404, "beta": 96.44}, "sites": [["Ag", "4a", 0, 0, 0], ["Ag", "4e", 0, 0.1807, 0.25], ["Ag", "8f", 0.0625, 0.4135, 0.5767], ["C", "8f", 0.1609, 0.1602, 0.6597], ["C", "8f", 0.1679, 0.3746, 0.1539], ["C", "8f", 0.2185, 0.0103, 0.2296], ["O", "8f", 0.083, 0.336, 0.0679], ["O", "8f", 0.0973, 0.2245, 0.5727], ["O", "8f", 0.199, 0.1043, 0.2126], ["N", "8f", 0.1423, 0.0581, 0.651], ["N", "8f", 0.1851, 0.4766, 0.1759], ["N", "8f", 0.246, 0.3078, 0.2323], ["H", "8f", 0.2318, 0.2296, 0.2235]], "relaxed_in": "r²SCAN+rVV10", "starting_structure": "a measured one from the Crystallography Open Database"}, "ground_state": {"method": "r²SCAN+rVV10", "program": "dft", "energy_above_hull_meV_per_atom": 67, "magnetic_order": "none"}, "notes_on_the_results": {"notes": ["Without the coupling, neither edge is a threefold level that lies clear of the other bands, so no split-off energy is given."]}, "run_times": {"this_property": ["r²SCAN single point, 2 runs (48 atoms): 10 s (24 k-points) and 20 s (80 k-points) on 16 vCPUs (AMD EPYC).", "r²SCAN single point with band energies, 2 runs (48 atoms, 24 k-points): 18 s (bands at 41 k-points) and 28 s (bands at 66 k-points) on 16 vCPUs (AMD EPYC).", "r²SCAN+SOC single point with band energies (48 atoms, 24 k-points, with a search for the band edges over many further k-points): 47 s on 16 vCPUs (AMD EPYC).", "Together these used 33 vCPU-minutes."]}}